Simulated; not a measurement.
{"formula": "BiAuCl6", "space_group": "P-1", "property": "Mössbauer parameters", "of": {"nucleus": "197Au"}, "method": {"name": "r²SCAN+rVV10", "program": "dft", "known_error": "Those of linear gold(I) were 11 to 38% too small, and those of square-planar gold(III) up to 1.9 mm/s off, most of all where the measured one is near zero."}, "notes": ["Spin–orbit coupling is left out, which can move the gradients at and beside Bi and Au. In our tests it moved some heavy elements' by next to nothing, and Bi's in Bi₂Se₃ by over half.", "Where the asymmetry is near 1, the signs and Vzz's axis say little.", "The remaining notes are on the crystal's structure and ground state.", "In our tests on compounds of Rh, Ir, Pd, Pt or Au with oxygen or a halogen, the gap in r²SCAN+rVV10 was typically 30 to 50% narrower than HSE06's, which may itself be too wide."], "structure": {"cell": {"a": 6.869, "b": 10.105, "c": 13.688, "alpha": 105.51, "beta": 94.56, "gamma": 109.81}, "sites": [["Bi", "2i", 0.0259, 0.6866, 0.1297], ["Bi", "2i", 0.4069, 0.0737, 0.3791], ["Au", "1a", 0, 0, 0], ["Au", "1h", 0.5, 0.5, 0.5], ["Au", "2i", 0.2987, 0.6358, 0.7672], ["Cl", "2i", 0.0114, 0.942, 0.2754], ["Cl", "2i", 0.0472, 0.4661, 0.2176], ["Cl", "2i", 0.2249, 0.2857, 0.4896], ["Cl", "2i", 0.2427, 0.9522, 0.5146], ["Cl", "2i", 0.246, 0.9024, 0.0342], ["Cl", "2i", 0.2575, 0.1995, 0.9767], ["Cl", "2i", 0.2503, 0.8445, 0.7537], ["Cl", "2i", 0.2688, 0.5657, 0.0206], ["Cl", "2i", 0.2714, 0.6209, 0.4983], ["Cl", "2i", 0.342, 0.4218, 0.7739], ["Cl", "2i", 0.3564, 0.2619, 0.2473], ["Cl", "2i", 0.4086, 0.8145, 0.261]], "relaxed_in": "r²SCAN+rVV10", "starting_structure": "a measured one from the Crystallography Open Database"}, "values": {"sites": {"Au1": {"isomer_shift_mm_per_s": null, "quadrupole_splitting_mm_per_s": -0.25, "Vzz_1e21_V_per_m2": -2.06, "asymmetry": 0.91, "Vzz_axis": "at 35° to its shortest bond (to Cl)"}, "Au2": {"isomer_shift_mm_per_s": null, "quadrupole_splitting_mm_per_s": -0.28, "Vzz_1e21_V_per_m2": -2.41, "asymmetry": 0.79, "Vzz_axis": "at 16° to its shortest bond (to Cl)"}, "Au3": {"isomer_shift_mm_per_s": null, "quadrupole_splitting_mm_per_s": -0.23, "Vzz_1e21_V_per_m2": -1.98, "asymmetry": 0.83, "Vzz_axis": "at 25° to its shortest bond (to Cl)"}}}, "ground_state": {"method": "r²SCAN+rVV10", "program": "dft", "energy_above_hull_meV_per_atom": 0, "magnetic_order": "none"}, "notes_on_the_results": {"notes": ["The parameters are for atoms at rest. Velocities are for the γ ray of 77.3 keV. The splitting has the sign of eQVzz, for the ground level's tabulated quadrupole moment Q of +547 mb (Stone, IAEA, INDC(NDS)-0833, 2021). A site's number counts its element's sites in the structure's order.", "At Au1 the isomer shift comes out as +0.47 mm/s.", "At Au2 the isomer shift comes out as +0.64 mm/s.", "At Au3 the isomer shift comes out as +0.60 mm/s.", "By Löwdin's projections in the DFT code, Au1's d orbitals hold 9.24 electrons, and dxy + dx²−y² − (dxz + dyz)/2 − dz² is +0.06, with z along the axis of Vzz; Au2's d orbitals hold 9.24 electrons, and dxy + dx²−y² − (dxz + dyz)/2 − dz² is +0.25, with z along the axis of Vzz; Au3's d orbitals hold 9.24 electrons, and dxy + dx²−y² − (dxz + dyz)/2 − dz² is +0.25, with z along the axis of Vzz. These counts move charge from anions to cations, so they compare only between sites with like neighbours, and to about 0.03 electron. A positive imbalance makes Vzz more positive, but uneven p orbitals, which aren't counted, often outweigh it.", "The isomer shift is against a source in Pt, from the density at the nucleus by a straight line that is fitted to the measured shifts of 12 sites. It misses those by nearly a fifth of their range, so the shift isn't given as a value."]}, "run_times": {"this_property": ["r²SCAN+rVV10 single point with electric field gradients (32 atoms, 60 k-points): 7.4 min on 4 vCPUs (Intel Xeon).", "r²SCAN+rVV10 single point (32 atoms, 60 k-points): 58 s on 16 vCPUs (Intel Xeon).", "Together these used 45 vCPU-minutes."]}}